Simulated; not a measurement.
{"formula": "Ti3Mn2In", "space_group": "P4/mmm", "property": "optical response and colour of a metal", "method": {"name": "r²SCAN", "program": "dft", "known_error": "In our tests on 21 metals, its reflectance near 633 nm missed the measured one by 4 percentage points in the median, but by 19 to 28 in copper, TiN and AuAl₂, and in an earlier test by 38 in VN."}, "notes": ["The spectrum is that of independent particles, without local fields or spin–orbit coupling. The free electrons' damping isn't calculated, but taken as 0.1 eV. The transitions between bands are smeared by 0.1 eV, and their lifetimes, which would smooth peaks and dips, are left out.", "A reflectance is a flat surface's at normal incidence, and the colour is that of its mirror reflection in daylight. They and ε are means over polarisations. The film is free-standing and has that mean ε, and the sunlight is AM1.5G. The sphere is far smaller than the wavelength, and a value for a range is a mean over photon energy. The dip is the lowest clear local minimum from 390 to 750 nm, and its place is only rough.", "The lowest plasmon is taken as the first energy at which ε₁ rises through zero with an ε₂ under 2, or under 5 if that zero is sharp. The strongest peak of energy loss can lie far higher. Over 8 eV ε₁ often grazes zero, so the plasmon can be many eV wide, and another zero could have counted. Its energy hasn't been tested against measurement."], "values": {"unscreened_plasma_energy_of_free_electrons_eV": 2.69, "least_unscreened_plasma_energy_over_polarisations_eV": 1.28, "polarisation_of_plasmon_and_onset": "across c", "lowest_plasmon_eV": 14.69, "interband_onset_eV": null, "reflectance_percent": {"450 nm": 61, "550 nm": 60, "633 nm": 57, "650 nm": 57}, "permittivity_at_633_nm": {"ε1": 20, "ε2": 33}, "dip_in_reflectance": {"wavelength_nm": 400, "reflectance_percent": 56}, "interband_ε2": {"0.5 eV": 13, "0.75 eV": 31, "1 eV": 27, "1.25 eV": 31, "1.5 eV": 26, "2 eV": 34, "3 eV": 22, "5 eV": 11}, "colour_CIELAB": {"L*": 82, "a*": -1, "b*": -1, "C*": 2}, "sunlight_absorbed_by_an_opaque_piece_percent": 43, "daylight_through_a_10_nm_film_percent": 11, "width_of_hyperbolic_range_eV": 0.05, "absorption_of_a_small_sphere_in_water_um2_per_um3": {"400 to 700 nm": 7.9, "700 to 1350 nm": 2.8}, "mean_interband_ε2_from_800_to_2500_nm": 27}, "structure": {"cell": {"a": 3.057, "c": 9.637}, "sites": [["Ti", "1a", 0, 0, 0], ["Ti", "2g", 0, 0, 0.2916], ["Mn", "2h", 0.5, 0.5, 0.1591], ["In", "1d", 0.5, 0.5, 0.5]], "relaxed_in": "r²SCAN", "starting_structure": "a calculated one from the Open Quantum Materials Database"}, "ground_state": {"method": "r²SCAN", "program": "dft", "energy_above_hull_meV_per_atom": 46, "magnetic_order": "none"}, "notes_on_the_results": {"notes": ["The free electrons' plasma energy is 2.69 eV (3.2 across c and 1.3 along c). The plasmon is given for light polarised across c, where the crystal conducts best. That polarisation's ε₁ first rises through zero at 0.42 eV, but with an ε₂ of 19 that is too damped to count as a plasmon. The lowest zero that is sharp, or has little loss, is the plasmon at 14.69 eV.", "Up to 8 eV, the mean ε₂ of the transitions between bands has local peaks of 32 at 1.3 eV and 37 at 2.2 eV. For light polarised across c, the ε₂ of the transitions between bands is already over 1 at 0.3 eV, the lowest energy that is looked at, so no onset is given. A clear window, in which it stays under 1 just above the plasmon, is looked for only where the plasmon lies under 5 eV.", "At 633 nm, depending on the polarisation, it reflects 55% across c and 60% along c, a contrast of 4 points by the unrounded values.", "The absorption of a small sphere of it in water has no strong, clear peak between 0.5 and 5 eV, but rises to 40 μm² per μm³ by 5 eV. The sphere's plasmon needs ε₁ near −3.5 and a small ε₂.", "From 0.3 eV, the lowest energy that is looked at, to 0.35 eV the crystal is hyperbolic: ε₁ is negative for one polarisation and positive for another, and in both larger in size than ε₂. The loss matters least at 0.30 eV, where ε is −55 + 36i across c and 33 + 9.6i along c. Its upper end is set by the negative ε₁, and just beyond it ε is −23 + 24i across c."]}, "run_times": {"this_property": ["r²SCAN single point with independent-particle optics (6 atoms, 600 k-points, 54 empty bands): 9.1 min on 4 vCPUs (AMD EPYC)."]}}